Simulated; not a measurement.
{"formula": "La2Mg16Ru", "space_group": "R3m", "property": "Mössbauer parameters", "of": {"nucleus": "99Ru"}, "method": {"name": "r²SCAN", "program": "dft", "known_error": "In our tests its isomer shifts missed 11 measured ones by 0.06 mm/s on average, of a range of 1.9."}, "notes": ["The parameters are for atoms at rest. Velocities are for the γ ray of 89.4 keV. The coupling is eQVzz, for the excited level's tabulated quadrupole moment Q of +231 mb (Stone, IAEA, INDC(NDS)-0833, 2021).", "The isomer shift is against Ru metal, from the density at the nucleus by a straight line that is fitted to the measured shifts of 11 sites. Four of those are complex ions, which we calculated in salts of our own choice. We haven't compared this nucleus's calculated couplings with measured ones."], "values": {"sites": {"Ru": {"isomer_shift_mm_per_s": -0.59, "quadrupole_coupling_mm_per_s": 1.27, "Vzz_1e21_V_per_m2": 16.4, "asymmetry": 0, "Vzz_axis": "along c (towards a neighbouring La)"}}}, "structure": {"cell": {"a": 10.351, "c": 14.789}, "sites": [["La", "3a", 0, 0, 0], ["La", "3a", 0, 0, 0.3686], ["Mg", "3a", 0, 0, 0.6359], ["Mg", "9b", 0.1636, 0.8364, 0.1873], ["Mg", "9b", 0.1644, 0.8356, 0.8801], ["Mg", "9b", 0.1698, 0.8302, 0.5343], ["Mg", "18c", 0.0389, 0.3715, 0.3699], ["Ru", "3a", 0, 0, 0.8318]], "relaxed_in": "r²SCAN", "starting_structure": "a calculated one from the Alexandria database"}, "ground_state": {"method": "r²SCAN", "program": "dft", "energy_above_hull_meV_per_atom": 64, "magnetic_order": "none"}, "notes_on_the_results": {"notes": ["By Löwdin's projections, Ru's d orbitals hold 7.94 electrons, and dxy + dx²−y² − (dxz + dyz)/2 − dz² is +0.16, with z along the axis of Vzz. These counts move charge from anions to cations, so they compare only between sites with like neighbours, and to about 0.03 electron. A positive imbalance makes Vzz more positive, but uneven p orbitals, which aren't counted, often outweigh it."]}, "run_times": {"this_property": ["r²SCAN single point with electric field gradients, 2 runs (19 atoms): 19 s (200 k-points) and 26 s (500 k-points) on 16 vCPUs (Intel Xeon).", "r²SCAN single point (19 atoms, 200 k-points): 14 s on 16 vCPUs (AMD EPYC).", "Together these used 16 vCPU-minutes."]}}